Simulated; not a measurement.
{"series": "GaSe-type Ga₂SSe (S–Ga–Ga–Se from the bottom) on one layer, antiparallel, on a common lattice", "what_changes": "the lower layer", "about": "These values are gathered from the members' own records, and the series may have further members that aren't given here. A pair of members is compared in the methods that have both. The methods disagree on it if two put it in opposite orders, each by more than any stated margin, and it's otherwise too close to tell if one is within that margin. Signs are counted likewise. A percentage is null where the mean size is within the margin. Agreement between methods doesn't show that they're right.", "quantities": [{"quantity": "the size of the change in the potential's step between the two hollow stackings, in mV", "methods_and_checks": ["Plane-wave PAW DFT in VASP, for free-standing layers with static nuclei, each in its method's own structure. Any values in HSE06 or the RPA are instead single points on the r²SCAN+rVV10 structures. Each layer's type of structure is assumed, and it may never have been made in that form. r²SCAN+rVV10's steps are 10% off measured ones in bilayers and 20% in thicker stacks, for BN and dichalcogenides. It puts MoS₂'s above those of WS₂, MoSe₂ and WSe₂, where the one study of all four puts it lowest. Barriers, binding energies and gaps weren't checked against measurements, and the one wall's width that was is 51% too large. "], "members": [{"member": "GaS", "r²SCAN+rVV10": 0.7, "LDA": 0.3, "HSE06-D3(BJ)": 1.1}, {"member": "GaSe", "r²SCAN+rVV10": 6.5, "LDA": 0.9, "HSE06-D3(BJ)": 10.0}, {"member": "GaSe-type Ga₂SSe (S–Ga–Ga–Se from the bottom)", "r²SCAN+rVV10": 4.4, "LDA": 2.6, "HSE06-D3(BJ)": 7.9}, {"member": "H-MoTe₂", "r²SCAN+rVV10": 11.8, "LDA": 2.1, "HSE06-D3(BJ)": 16.1}, {"member": "HfS₂", "r²SCAN+rVV10": 35.8, "LDA": 75.2, "HSE06-D3(BJ)": 24.1}, {"member": "PtSe₂", "r²SCAN+rVV10": 78.2, "LDA": 129.7, "HSE06-D3(BJ)": 66.9}, {"member": "SnS₂", "r²SCAN+rVV10": 32.7, "LDA": 72.6, "HSE06-D3(BJ)": 21.4}, {"member": "ZrS₂", "r²SCAN+rVV10": 39.7, "LDA": 86.7, "HSE06-D3(BJ)": 25.0}], "agreement": {"margin": 1.0, "all methods": {"on_each_member's_sign": {"agree": 4, "disagree": 0, "too_close_to_tell": 4}, "on_each_pair's_order": {"agree": 20, "disagree": 5, "too_close_to_tell": 3}}, "LDA against r²SCAN+rVV10": {"on_each_member's_sign": {"agree": 6, "disagree": 0, "too_close_to_tell": 2}, "on_each_pair's_order": {"agree": 25, "disagree": 1, "too_close_to_tell": 2}, "mean_difference": 20.0, "mean_absolute_difference_as_percent_of_the_mean_size": 93.1, "mean_absolute_difference_in_changes_between_members_as_percent_of_their_mean_size": 103.4}, "HSE06-D3(BJ) against r²SCAN+rVV10": {"on_each_member's_sign": {"agree": 7, "disagree": 0, "too_close_to_tell": 1}, "on_each_pair's_order": {"agree": 27, "disagree": 0, "too_close_to_tell": 1}, "mean_difference": -4.66, "mean_absolute_difference_as_percent_of_the_mean_size": 28.9, "mean_absolute_difference_in_changes_between_members_as_percent_of_their_mean_size": 32.0}}}, {"quantity": "the barrier to sliding out of the lower hollow, in meV per cell"}, {"quantity": "the binding energy, in meV/Å²"}, {"quantity": "the spacing in the lower hollow, in Å", "methods_and_checks": ["Plane-wave PAW DFT in VASP, for free-standing layers with static nuclei, each in its method's own structure. Any values in HSE06 or the RPA are instead single points on the r²SCAN+rVV10 structures. Each layer's type of structure is assumed, and it may never have been made in that form. r²SCAN+rVV10's steps are 10% off measured ones in bilayers and 20% in thicker stacks, for BN and dichalcogenides. It puts MoS₂'s above those of WS₂, MoSe₂ and WSe₂, where the one study of all four puts it lowest. Barriers, binding energies and gaps weren't checked against measurements, and the one wall's width that was is 51% too large. "], "members": [{"member": "GaS", "r²SCAN+rVV10": 3.2, "LDA": 3.038}, {"member": "GaSe", "r²SCAN+rVV10": 3.27, "LDA": 3.005}, {"member": "GaSe-type Ga₂SSe (Se–Ga–Ga–S from the bottom)", "note": "Its own record lists a doubt.", "r²SCAN+rVV10": 3.19, "LDA": 2.917}, {"member": "GaSe-type Ga₂SSe (S–Ga–Ga–Se from the bottom)", "r²SCAN+rVV10": 3.274, "LDA": 3.101}, {"member": "H-MoTe₂", "r²SCAN+rVV10": 3.402, "LDA": 3.198}, {"member": "HfS₂", "r²SCAN+rVV10": 3.111, "LDA": 2.911}, {"member": "PtSe₂", "r²SCAN+rVV10": 3.131, "LDA": 2.891}, {"member": "SnS₂", "r²SCAN+rVV10": 3.129, "LDA": 2.922}, {"member": "ZrS₂", "r²SCAN+rVV10": 3.089, "LDA": 2.882}], "agreement": {"margin": 0.005, "all methods": {"on_each_member's_sign": {"agree": 9, "disagree": 0}, "on_each_pair's_order": {"agree": 30, "disagree": 2, "too_close_to_tell": 4}}, "LDA against r²SCAN+rVV10": {"on_each_member's_sign": {"agree": 9, "disagree": 0}, "on_each_pair's_order": {"agree": 31, "disagree": 2, "too_close_to_tell": 3}, "mean_difference": -0.215, "mean_absolute_difference_as_percent_of_the_mean_size": 6.7, "mean_absolute_difference_in_changes_between_members_as_percent_of_their_mean_size": 38.4}}}, {"quantity": "the gap in the hollow that is lower in r²SCAN+rVV10, in eV", "methods_and_checks": ["Plane-wave PAW DFT in VASP, for free-standing layers with static nuclei, each in its method's own structure. Any values in HSE06 or the RPA are instead single points on the r²SCAN+rVV10 structures. Each layer's type of structure is assumed, and it may never have been made in that form. r²SCAN+rVV10's steps are 10% off measured ones in bilayers and 20% in thicker stacks, for BN and dichalcogenides. It puts MoS₂'s above those of WS₂, MoSe₂ and WSe₂, where the one study of all four puts it lowest. Barriers, binding energies and gaps weren't checked against measurements, and the one wall's width that was is 51% too large. "], "members": [{"member": "GaS", "r²SCAN+rVV10": 2.307, "LDA": 1.899, "HSE06": 2.773}, {"member": "GaSe", "r²SCAN+rVV10": 2.04, "LDA": 1.617, "HSE06": 2.506}, {"member": "GaSe-type Ga₂SSe (Se–Ga–Ga–S from the bottom)", "note": "Its own record lists a doubt.", "r²SCAN+rVV10": 2.244, "LDA": 1.83, "HSE06": 2.703}, {"member": "GaSe-type Ga₂SSe (S–Ga–Ga–Se from the bottom)", "r²SCAN+rVV10": 2.125, "LDA": 1.7, "HSE06": 2.599}, {"member": "H-MoTe₂", "r²SCAN+rVV10": 1.045, "LDA": 1.081, "HSE06": 1.347}, {"member": "HfS₂", "r²SCAN+rVV10": 1.208, "LDA": 0.798, "HSE06": 1.663}, {"member": "PtSe₂", "r²SCAN+rVV10": 1.471, "LDA": 1.144, "HSE06": 1.939}, {"member": "SnS₂", "r²SCAN+rVV10": 1.162, "LDA": 0.857, "HSE06": 1.658}, {"member": "ZrS₂", "r²SCAN+rVV10": 0.985, "LDA": 0.647, "HSE06": 1.437}], "agreement": {"margin": 0.02, "all methods": {"on_each_member's_sign": {"agree": 9, "disagree": 0}, "on_each_pair's_order": {"agree": 32, "disagree": 4}}, "LDA against r²SCAN+rVV10": {"on_each_member's_sign": {"agree": 9, "disagree": 0}, "on_each_pair's_order": {"agree": 33, "disagree": 3}, "mean_difference": -0.335, "mean_absolute_difference_as_percent_of_the_mean_size": 21.2, "mean_absolute_difference_in_changes_between_members_as_percent_of_their_mean_size": 21.0}, "HSE06 against r²SCAN+rVV10": {"on_each_member's_sign": {"agree": 9, "disagree": 0}, "on_each_pair's_order": {"agree": 34, "disagree": 1, "too_close_to_tell": 1}, "mean_difference": 0.449, "mean_absolute_difference_as_percent_of_the_mean_size": 27.7, "mean_absolute_difference_in_changes_between_members_as_percent_of_their_mean_size": 7.5}}}]}